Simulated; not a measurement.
{"formula": "LaBi5O9", "space_group": "Cm", "property": "Pockels effect", "method": {"name": "r²SCAN perturbation theory for χ⁽²⁾, the Raman tensors, the Born charges and the vibrations at Γ, in a clamped cell at 0 K and at low optical frequency", "program": "The DFT code, with our own scripts for combining those by Veithen, Gonze and Ghosez's formula", "known_error": "In our tests of χ⁽²⁾, from which the electrons' part follows, on 17 crystals with gaps over 1.5 eV in r²SCAN, a main entry was typically 15% from the one measured with infrared light and at worst 3 times it, in NaNO₂, and small entries were far rougher."}, "notes": ["The electrons' response keeps r²SCAN's own gap, which is about 1.7 eV on its k-mesh, though a mesh can miss the band edges. The electrons' part of r doesn't rest on the vibrations, and is given for its own best directions.", "Here x lies along a, and z is normal to a and b.", "Where a cation has a lone pair, as Pb, Bi and Sn can, r²SCAN can greatly overstate the polar distortion, as it did in PbTiO₃ and Sn₂P₂S₆.", "The tests that give the known error had no compound of Bi.", "The values leave out spin–orbit coupling.", "The remaining notes are on the crystal's structure and ground state.", "The gap in r²SCAN is typically 20 to 30% too narrow, by our tests."], "caution": "The crystal's structure or ground state is in some doubt; see the notes after the results.", "structure": {"cell": {"a": 18.819, "b": 3.968, "c": 6.908, "beta": 97.45}, "sites": [["La", "2a", 0, 0, 0], ["Bi", "2a", 0.1577, 0, 0.3979], ["Bi", "2a", 0.3307, 0, 0.0764], ["Bi", "2a", 0.4778, 0, 0.4919], ["Bi", "2a", 0.6626, 0, 0.8857], ["Bi", "2a", 0.8267, 0, 0.6267], ["O", "2a", 0.0484, 0, 0.3526], ["O", "2a", 0.1464, 0, 0.055], ["O", "2a", 0.2764, 0, 0.7711], ["O", "2a", 0.3619, 0, 0.4539], ["O", "2a", 0.4463, 0, 0.1402], ["O", "2a", 0.5516, 0, 0.8506], ["O", "2a", 0.6541, 0, 0.557], ["O", "2a", 0.8605, 0, 0.9573], ["O", "2a", 0.9445, 0, 0.6534]], "relaxed_in": "r²SCAN", "starting_structure": "a calculated one from the Materials Project"}, "values": {"largest_r_pm_per_V": null, "largest_n3r_pm_per_V": null, "largest_n3r_over_the_permittivity_along_the_field_pm_per_V": null, "largest_electrons_part_pm_per_V": 2.23, "refractive_indices_for_light_polarised": {"at θ = 84° from z and φ = 0° from x": 2.33, "at θ = 6° from z and φ = 180° from x": 2.385, "along b": 2.424}}, "ground_state": {"method": "r²SCAN", "program": "dft", "energy_above_hull_meV_per_atom": 77, "magnetic_order": "none"}, "notes_on_the_results": {"notes": ["No r is given. A vibration at Γ is imaginary, at 74i cm⁻¹, so in r²SCAN the crystal would distort, unless zero-point motion or heat holds it. The ions' response is given only at a minimum. That vibration's kinetic energy is 67% Bi and 32% O. Moving the atoms along the vibration at 74i cm⁻¹ would lower the space group to P1.", "The remaining notes are on the crystal's structure and ground state.", "The crystal's relaxation moved far from the starting structure."]}, "run_times": {"this_property": ["r²SCAN DFPT Raman tensors and χ⁽²⁾ with their ground state (15 atoms, 36 k-points, 243-point k-mesh for the density and further k-points of its own for the field's response): 1.9 min on 16 vCPUs (AMD EPYC).", "r²SCAN DFPT Γ-point phonons, permittivity and Born charges with their ground state (15 atoms, 60 k-points, further k-points of its own for the field's response): 1.8 min on 16 vCPUs (AMD EPYC).", "Together these used 58 vCPU-minutes."]}}